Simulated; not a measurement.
{"formula": "CsFeIO6", "space_group": "P312", "property": "magnetic ground state among collinear orders", "method": {"name": "r²SCAN", "program": "dft", "known_error": "On insulators without a U in our tests, it told rightly whether a magnet has a net moment or is an antiferromagnet in 124 of 135, missed measured ordered moments by 0.4 μB on average, and gave an order to 9 of 22 that really have none. Its competing phases and elements may have used any of our builds. Put on one zero, their energies agreed within 0.13 meV per atom in nine of ten, but about one magnetic run in fifty ended in another state."}, "notes": ["The moments are spins alone, and a site's is that within a sphere whose radius is about 0.4 of its atom's shortest bond.", "The values with spin–orbit coupling rest on a further run, with no atom moved and the spins started along c. All the others leave it out."], "caution": "Some of these results are doubtful; see the notes after them.", "values": {"magnetic_order": "antiferromagnetic", "kind_of_order_is_decided_in_this_method": true, "net_moment_μB_per_formula_unit": 0.0, "site_moments_μB": {"Fe": [3.12, -3.12, 1.66, -1.66], "O": [0.12, -0.12, 0.07, -0.07, 0.0]}, "with_spin_orbit": {"sizes_of_spin_moments_μB": {"Fe": {"from": 1.66, "to": 3.12}}}, "without_it_on_the_same_k_points": {"sizes_of_spin_moments_μB": {"Fe": {"from": 1.66, "to": 3.12}}}, "list_of_orders_from_another_structure_or_filling": [{"order": "parallel spins (3.3 μB on Fe)", "energy_meV_per_magnetic_atom": 0}, {"order": "spins opposed in none of the Fe–Fe pairs at 5.11 Å and all at 6.81 Å (3.3 μB on Fe)", "energy_meV_per_magnetic_atom": 0.5}, {"order": "the ground state's order (spins opposed in 1/3 of the Fe–Fe pairs at 5.11 Å and none at 6.81 Å)", "energy_meV_per_magnetic_atom": 17.8}, {"order": "spins opposed in 2/3 of the Fe–Fe pairs at 5.11 Å and all at 6.81 Å (3.3 μB on Fe)", "energy_meV_per_magnetic_atom": 33}]}, "structure": {"cell": {"a": 5.064, "c": 6.829}, "sites": [["Cs", "1a", 0, 0, 0], ["Fe", "1d", "1/3", "2/3", 0.5], ["I", "1f", "2/3", "1/3", 0.5], ["O", "6l", 0.3882, 0.0021, 0.6571]], "relaxed_in": "r²SCAN", "starting_structure": "a calculated one from the Alexandria database"}, "ground_state": {"method": "r²SCAN", "program": "dft", "energy_above_hull_meV_per_atom": 39}, "notes_on_the_results": {"notes": ["By their coarse meshes of k-points, the list's energies can be several meV off.", "The runs in the list of orders had another structure, spin state or filling of the orbitals than the ground state, so their energies don't measure the coupling of its spins.", "Spins are opposed in 1/3 of the Fe–Fe pairs at 5.06 Å and in none at 6.83 Å. The spins form (100) layers 4.4 Å apart, two up and two down.", "This is the lowest state found from eight collinear starts. The list's distances and energies, per Fe, are from rougher runs with fewer k-points, on the structure to which parallel spins first relaxed. With the two compared states relaxed and with the full k-points, this state lies 2.9 meV per Fe below parallel spins. The list leaves out further states, from +33 up.", "Parallel spins gain 198 meV per Fe on leaving the crystal's symmetry, under which the electrons share a degenerate level's orbitals equally. That comes from filling some of those orbitals rather than others, together with the distortion, and mostly from the filling if the atoms hardly move. The comparison of the orders allows for it.", "In its magnetic order, a distortion strains the crystal by up to 1.0% and shifts atoms by up to 0.08 Å, which is averaged out in the structure that is given. Before that averaging, half of Fe has 6 O (4 at 1.87 and 2 at 1.90 Å) and half has 6 O (2 at 1.85, 2 at 1.96 and 2 at 2.00 Å).", "The ground state's band edges weren't searched for again with spin–orbit coupling, so its gap with that may be too wide.", "Without a U, the gap in r²SCAN of a compound with moments on an open d shell can be several times too narrow."]}}